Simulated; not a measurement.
{"material": "amorphous SiO₂/largely crystalline HfO₂ with an oxide layer of 75% U and 25% Te", "family": "dipole layers between amorphous silica and largely crystalline hafnia", "design": {"dopant": "Te", "codopant": "U", "share": 75}, "added_cations_1e14_per_cm2": {"Te": 1.81, "U": 5.44}, "method": "Learned potentials made this structure. NEP89 quenched the two films, and PET-MAD relaxed them, and then, with every mass set to 25 u, melted the middle of the stack at 5000 K, held it at 3200 K for 4.5 ps, cooled it to 1400 K in 9 ps and then to 100 K, and relaxed it. r²SCAN at 500 eV (PAW, Γ point, dipole correction) then relaxed it for up to 12 steps, towards 0.12 eV/Å. Atoms tagged 0 stayed where the potentials put them, and those tagged 2 moved as one body. The undoped stacks' and crystalline oxides' values were calculated beforehand in the DFT code, with the same PAW files. A threshold shift is the vacuum step of a blank, which is the same stack with a layer of HfO₂, less this stack's.", "check_against_measurements": "This method missed its check: for six elements, differences between mean shifts were 0.32 V off, where 0.25 was allowed and predicting no change gives 0.44. That supports a large change's direction, and not its size. The other quantities are unchecked. No measured shift was compared for Te. No measured shift was compared for U.", "limits": "There is no silicon channel, gate metal or fixed charge, and the layer was put at the interface by hand. The potentials have no explicit long-range electrostatics. PET-MAD's energies favour large dipoles more than r²SCAN's do, so it probably exaggerates differences between layers. The slab's free faces can set its gap. The melt's height is fixed by an assumed volume for each oxide, which the added thickness mostly repeats.", "note": "This is one small glass. Its step scatters from glass to glass by 0.6 to 1.2 V, depending on the layer, so only the mean of many is a prediction. A state's shares are as the DFT code divides it among the atoms, and another division would give other shares.", "zero_of_the_shifts": "The blank only adds HfO₂ to HfO₂, which should shift nothing, yet its vacuum step lies 0.26 ± 0.05 V from that of the stack with no layer, for an unknown cause. So the zero of these shifts is unsure by about that much, and those from the blank were mostly more negative than the measured ones.", "threshold_shift_of_all_cells_V": {"mean": -0.305, "standard_error": 0.071, "cells": 121, "mean_from_the_stack_with_no_layer": -0.029}, "r2SCAN": {"vacuum_step_hafnia_less_silica_eV": -0.747, "slab_gap_eV": 1.983, "highest_filled_state_shares": {"O": 0.95, "Si": 0.0, "Hf": 0.04, "U": 0.0, "Te": 0.0}, "lowest_empty_state_shares": {"O": 0.09, "Si": 0.0, "Hf": 0.0, "U": 0.91, "Te": 0.0}, "threshold_shift_V": -0.221, "largest_force_left_eV_per_angstrom": 0.573, "dopants": {"Te": {"effective_coordination_number": 2.96, "oxygen_bond_angstrom": 1.876, "share_of_its_oxygens_on_Si": 0.17, "share_of_its_oxygens_on_Hf": 0.5}, "U": {"effective_coordination_number": 4.6, "oxygen_bond_angstrom": 2.004, "share_of_its_oxygens_on_Si": 0.07, "share_of_its_oxygens_on_Hf": 0.61}}, "Si_O_Si_bridges": 46, "oxygens_on_one_Si": 4, "O_O_bonds": 0}, "structure_from_the_learned_potentials": {"cell_angstrom": [10.5, 10.5, 31.0], "elements": "O O O Si O O Si O O Si Si Si O O Si Si O Si O Si O Si Si Si O O Si O Si O O O Si Si O O Si O O Si O O Si O O O O O O O O O O Si O Si Si O O Si O O O O O O O O Si O O O O Hf Hf O O O O O O O O Hf Hf O O Hf O O O Hf O O O O Hf Hf O O O O Hf O Hf O O O Hf O Hf Hf O O O O O Hf Hf Hf O O O Hf Hf O O Hf O Hf O O O Hf O Hf O O O O Hf O Hf O U U O O Te O U O O O O O O O O O U O O O O U O O O O O U O Te", "tags": "011011110011110001000010000011011101011110111101000011001110011110001010212112212221211212111111112222111222212212111221122122111222221121122211111111111111111111111111111111", "positions_angstrom": [[9.99, 1.163, 5.583], [6.756, 1.507, 10.741], [7.754, 3.831, 19.927], [6.334, 0.602, 7.373], [10.271, 8.334, 9.56], [7.822, 5.288, 12.63], [8.438, 3.943, 12.035], [0.022, 9.29, 12.123], [8.33, 4.993, 8.075], [7.31, 4.896, 9.339], [0.14, 1.651, 9.418], [4.671, 8.792, 10.144], [8.343, 9.674, 10.705], [0.627, 2.761, 10.438], [10.016, 8.405, 7.963], [2.273, 7.023, 7.193], [2.165, 5.665, 6.295], [7.513, 6.57, 11.718], [5.89, 4.426, 8.659], [10.462, 2.546, 6.372], [2.137, 4.033, 8.364], [7.879, 7.685, 6.149], [4.737, 7.567, 12.717], [8.198, 4.75, 6.458], [9.816, 9.944, 7.463], [5.176, 10.099, 6.821], [4.969, 8.501, 7.043], [7.59, 0.715, 6.354], [6.252, 2.124, 12.132], [7.016, 6.237, 10.195], [8.616, 7.689, 7.587], [5.058, 3.205, 12.019], [0.876, 3.916, 11.491], [9.573, 8.678, 10.985], [2.608, 6.528, 8.718], [8.064, 3.922, 10.437], [9.007, 10.452, 6.138], [2.288, 3.549, 12.24], [3.672, 4.676, 10.371], [7.796, 0.505, 10.023], [3.419, 2.026, 10.328], [3.49, 7.952, 6.598], [6.281, 9.792, 12.632], [8.9, 7.351, 11.612], [9.132, 1.332, 9.803], [5.719, 0.827, 12.937], [8.546, 9.016, 5.386], [10.026, 3.967, 12.382], [6.987, 0.029, 8.738], [0.841, 7.789, 7.242], [8.214, 6.169, 5.616], [1.482, 3.083, 6.011], [4.082, 7.672, 11.226], [3.619, 3.331, 11.277], [6.249, 7.796, 6.305], [5.566, 3.624, 7.26], [2.383, 5.162, 9.516], [7.712, 9.582, 13.302], [1.272, 0.504, 9.591], [2.477, 4.132, 6.779], [10.492, 2.224, 7.955], [7.584, 2.781, 12.808], [5.9, 9.442, 11.04], [3.568, 9.931, 9.877], [7.738, 7.489, 19.985], [5.664, 2.043, 7.573], [4.088, 3.887, 6.632], [4.992, 8.235, 8.632], [2.636, 0.595, 10.49], [6.736, 4.058, 6.212], [1.145, 5.252, 10.583], [9.41, 3.754, 6.028], [3.538, 0.375, 23.6], [3.789, 0.379, 21.522], [2.126, 5.632, 24.085], [5.196, 7.375, 20.005], [4.901, 9.077, 21.786], [8.747, 2.133, 25.565], [8.749, 9.129, 25.566], [5.358, 0.345, 20.169], [1.011, 0.382, 23.8], [6.262, 3.883, 23.8], [0.689, 9.133, 25.612], [9.302, 0.135, 18.138], [10.043, 0.381, 25.192], [2.794, 7.39, 16.35], [10.226, 9.15, 21.662], [2.127, 9.131, 24.086], [10.4, 0.416, 19.873], [8.748, 5.633, 25.567], [10.188, 2.086, 21.754], [9.11, 3.862, 21.485], [7.621, 2.054, 21.818], [7.616, 5.62, 21.867], [4.922, 5.582, 21.651], [4.918, 2.158, 21.654], [9.121, 7.396, 21.464], [1.198, 2.167, 20.25], [8.79, 7.376, 23.608], [3.497, 9.129, 25.558], [8.791, 0.377, 23.609], [0.688, 2.132, 25.613], [6.349, 9.044, 20.35], [1.108, 5.245, 18.048], [3.741, 7.344, 21.481], [6.263, 0.384, 23.8], [3.537, 3.879, 23.602], [1.009, 3.882, 23.797], [4.79, 7.382, 25.187], [1.156, 2.208, 18.132], [7.378, 9.133, 24.093], [2.125, 2.133, 24.085], [2.458, 7.418, 19.92], [5.936, 2.132, 25.613], [0.684, 9.461, 17.907], [10.478, 7.377, 19.91], [7.881, 0.161, 19.841], [4.79, 0.381, 25.186], [10.043, 3.881, 25.191], [1.745, 9.15, 16.255], [2.405, 2.119, 21.966], [1.012, 7.381, 23.799], [6.264, 7.383, 23.802], [3.822, 3.86, 21.475], [4.79, 3.881, 25.186], [5.937, 5.631, 25.614], [9.529, 1.243, 13.539], [1.128, 5.624, 20.153], [7.658, 9.164, 21.973], [7.377, 2.133, 24.092], [3.495, 2.13, 25.556], [3.497, 5.633, 25.557], [0.69, 5.63, 25.612], [10.042, 7.381, 25.191], [3.627, 1.98, 14.354], [1.203, 9.088, 20.162], [3.539, 7.377, 23.6], [10.262, 3.492, 16.073], [7.422, 3.799, 15.67], [8.788, 3.88, 23.609], [7.378, 5.632, 24.094], [5.937, 9.134, 25.613], [9.088, 0.358, 21.53], [5.588, 8.021, 15.82], [8.443, 2.351, 15.85], [6.455, 2.077, 19.904], [10.474, 8.551, 15.112], [9.382, 0.634, 16.053], [1.407, 3.706, 17.03], [2.446, 0.356, 20.026], [5.828, 10.101, 16.851], [5.293, 9.184, 18.344], [2.369, 5.658, 21.909], [1.24, 0.304, 15.088], [8.562, 1.988, 17.928], [5.902, 1.628, 18.083], [2.48, 3.853, 20.015], [6.587, 0.765, 15.563], [4.975, 9.075, 13.363], [7.769, 9.584, 17.445], [9.888, 10.028, 14.043], [10.485, 3.856, 20.028], [5.215, 3.816, 19.812], [3.602, 10.175, 16.222], [2.571, 9.016, 14.052], [3.208, 0.264, 14.049], [2.377, 9.094, 21.931], [10.159, 5.638, 21.702], [2.411, 0.421, 12.071], [4.042, 6.597, 13.813], [6.328, 5.709, 18.159], [6.447, 5.664, 19.982], [6.3, 7.216, 12.527], [4.398, 6.616, 15.762]]}, "structure_after_r2SCAN": {"cell_angstrom": [10.5, 10.5, 31.0], "elements": "O O O Si O O Si O O Si Si Si O O Si Si O Si O Si O Si Si Si O O Si O Si O O O Si Si O O Si O O Si O O Si O O O O O O O O O O Si O Si Si O O Si O O O O O O O O Si O O O O Hf Hf O O O O O O O O Hf Hf O O Hf O O O Hf O O O O Hf Hf O O O O Hf O Hf O O O Hf O Hf Hf O O O O O Hf Hf Hf O O O Hf Hf O O Hf O Hf O O O Hf O Hf O O O O Hf O Hf O U U O O Te O U O O O O O O O O O U O O O O U O O O O O U O Te", "tags": "011011110011110001000010000011011101011110111101000011001110011110001010212112212221211212111111112222111222212212111221122122111222221121122211111111111111111111111111111111", "positions_angstrom": [[9.99, 1.163, 5.583], [6.528, 1.487, 10.763], [5.525, 1.955, 20.107], [6.334, 0.602, 7.373], [10.095, 8.336, 9.584], [7.725, 5.33, 12.635], [8.321, 3.961, 12.07], [-0.131, 9.236, 12.148], [8.33, 4.993, 8.075], [7.31, 4.896, 9.339], [0.01, 1.69, 9.448], [4.436, 8.772, 10.051], [8.197, 9.813, 10.89], [0.486, 2.847, 10.416], [10.016, 8.405, 7.963], [2.273, 7.023, 7.193], [2.165, 5.665, 6.295], [7.257, 6.567, 11.728], [5.89, 4.426, 8.659], [10.462, 2.546, 6.372], [2.137, 4.033, 8.364], [7.879, 7.685, 6.149], [4.272, 7.305, 12.458], [8.198, 4.75, 6.458], [9.816, 9.944, 7.463], [5.176, 10.099, 6.821], [4.969, 8.501, 7.043], [7.59, 0.715, 6.354], [6.133, 2.044, 12.214], [7.038, 6.268, 10.142], [8.616, 7.689, 7.587], [4.859, 3.042, 12.18], [0.762, 3.964, 11.498], [9.397, 8.73, 10.984], [2.608, 6.528, 8.718], [8.0, 3.928, 10.46], [9.007, 10.452, 6.138], [2.137, 3.539, 12.294], [3.61, 4.574, 10.421], [7.66, 0.573, 10.071], [3.218, 1.932, 10.448], [3.49, 7.952, 6.598], [5.762, 9.592, 12.659], [8.556, 7.545, 11.761], [8.97, 1.422, 9.777], [5.76, 0.686, 13.075], [8.546, 9.016, 5.386], [9.918, 4.014, 12.398], [6.987, 0.029, 8.738], [0.841, 7.789, 7.242], [8.214, 6.169, 5.616], [1.482, 3.083, 6.011], [3.754, 7.588, 10.952], [3.471, 3.244, 11.356], [6.249, 7.796, 6.305], [5.566, 3.624, 7.26], [2.369, 5.152, 9.532], [6.974, 8.973, 13.451], [1.041, 0.486, 9.771], [2.477, 4.132, 6.779], [10.492, 2.224, 7.955], [7.463, 2.777, 12.784], [5.604, 9.396, 11.039], [3.358, 9.919, 9.736], [5.494, 5.641, 20.167], [5.664, 2.043, 7.573], [4.088, 3.887, 6.632], [4.992, 8.235, 8.632], [2.465, 0.481, 10.585], [6.736, 4.058, 6.212], [1.117, 5.283, 10.586], [9.41, 3.754, 6.028], [1.312, -1.481, 23.777], [1.556, -1.487, 21.696], [-0.1, 3.775, 24.262], [2.945, 5.601, 20.093], [2.693, 7.258, 21.954], [6.52, 0.277, 25.741], [6.522, 7.273, 25.742], [2.926, -1.527, 20.163], [-1.216, -1.474, 23.976], [4.036, 2.027, 23.977], [-1.538, 7.276, 25.788], [8.056, -1.333, 17.845], [7.816, -1.475, 25.369], [1.617, 6.268, 15.688], [8.012, 7.347, 21.831], [-0.1, 7.275, 24.262], [8.154, -1.479, 19.9], [6.521, 3.777, 25.744], [7.945, 0.192, 21.886], [6.86, 2.03, 21.67], [5.401, 0.244, 22.074], [5.393, 3.767, 22.023], [2.714, 3.77, 21.791], [2.7, 0.278, 21.867], [6.876, 5.582, 21.636], [-1.037, 0.325, 20.484], [6.564, 5.52, 23.784], [1.27, 7.273, 25.735], [6.564, -1.479, 23.785], [-1.538, 0.276, 25.789], [4.123, 7.256, 20.467], [-1.058, 3.491, 18.314], [1.562, 5.519, 21.647], [4.036, -1.472, 23.976], [1.311, 2.023, 23.778], [-1.217, 2.025, 23.974], [2.564, 5.525, 25.363], [-1.136, 0.4, 18.297], [5.152, 7.276, 24.269], [-0.102, 0.276, 24.261], [0.236, 5.582, 20.127], [3.71, 0.276, 25.79], [-0.746, 7.987, 17.687], [8.255, 5.57, 20.086], [5.484, -1.5, 20.094], [2.563, -1.476, 25.362], [7.816, 2.025, 25.368], [0.581, 7.983, 16.208], [0.187, 0.307, 22.148], [-1.215, 5.525, 23.975], [4.037, 5.527, 23.978], [1.572, 2.028, 21.647], [2.564, 2.025, 25.362], [3.71, 3.775, 25.79], [8.637, 0.517, 13.705], [-1.117, 3.821, 20.378], [5.439, 7.316, 22.119], [5.15, 0.277, 24.268], [1.269, 0.274, 25.732], [1.271, 3.777, 25.733], [-1.536, 3.774, 25.788], [7.816, 5.525, 25.368], [2.687, 1.171, 14.763], [-0.984, 7.24, 20.406], [1.313, 5.521, 23.777], [8.559, 2.046, 16.167], [5.864, 2.318, 15.346], [6.561, 2.024, 23.785], [5.151, 3.776, 24.27], [3.71, 7.278, 25.79], [6.819, -1.496, 21.651], [4.396, 6.942, 15.583], [6.836, 0.846, 15.636], [4.174, 0.228, 20.217], [9.675, 7.583, 14.711], [8.101, -0.81, 15.824], [-0.513, 1.984, 17.386], [0.152, -1.467, 20.262], [4.505, 8.654, 17.061], [3.973, 7.373, 18.328], [0.173, 3.769, 22.064], [0.3, -0.697, 15.258], [6.706, 0.273, 17.541], [4.012, 0.038, 18.279], [0.27, 1.944, 20.134], [4.925, -0.61, 15.598], [4.397, 8.799, 13.184], [6.47, 8.083, 17.458], [9.137, 9.26, 13.922], [8.272, 2.03, 20.25], [2.963, 1.977, 20.041], [2.451, 8.869, 16.415], [1.942, 8.343, 13.786], [2.431, -0.498, 14.226], [0.159, 7.238, 22.103], [7.918, 3.828, 21.892], [2.395, 0.128, 12.144], [3.379, 6.202, 13.21], [4.176, 3.823, 18.334], [4.211, 3.833, 20.14], [5.81, 6.856, 12.346], [3.243, 5.626, 15.049]]}, "run_times": ["melt and quench of 2 cells with the learned potential PET-MAD, 64 runs (174 atoms): 2,227 to 6,177 s each on 4 vCPUs (AMD EPYC, Intel Xeon).", "r²SCAN relaxation, 127 runs (174 atoms): 573 to 6,241 s each on 16 vCPUs (AMD EPYC, Intel Xeon).", "HSE06 single point, 4 runs (174 atoms): 844 to 1,177 s each on 16 vCPUs (AMD EPYC)."]}